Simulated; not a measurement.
{"formula": "InSbS3", "space_group": "Pnma", "property": "point defect", "of": {"defect": "Sn on In's site"}, "method": {"name": "HSE06 supercell at one k-point, with the atoms relaxed from where r²SCAN+rVV10 left them after a search in PBEsol, and corrected for its size, with r²SCAN+rVV10's changes of energy in a larger supercell of 120 atoms", "program": "VASP 6.6.1, with our DFT code for the band gap and the permittivities, and pydefect 0.10.1 for the correction", "known_error": "Twenty donors' levels were 0.13 eV from measured ones on average, but the eight deeper than 0.1 eV were 0.3 off and the worst 1.2; those tests had no larger supercell and no relaxation in the hybrid."}, "notes": ["Charges from +1 to −1 were calculated, in a supercell of 60 atoms whose images lie 10.1 Å apart. There, at one mean-value k-point, away from Γ, VASP relaxed 15 defect structures with PBEsol, and then, with r²SCAN+rVV10, the best at each charge that the defect held. A relaxation stops, often at its first step in the second functional, once it is predicted to gain under 4 meV more in the first or 8 meV in the second, and that gain is counted. One that runs out of steps may have up to 50 meV left. The size correction (after Kumagai and Oba) uses a static permittivity of 16 to 37 by axis.", "Only the nearest neighbours are listed, so longer bonds may be left out.", "The remaining notes are on the crystal's structure and ground state.", "The gap in r²SCAN+rVV10 is typically 20 to 30% too narrow, by our tests."], "caution": "Some of these results are doubtful; see the notes after them.", "values": {"host_band_gap_eV": 2.15, "stable_charges": [1, -1], "further_charges_may_be_stable": true, "transition_levels": [{"charges": "+1/-1", "above_valence_band_eV": 1.86, "below_conduction_band_eV": 0.28}]}, "structure": {"cell": {"a": 9.325, "b": 3.824, "c": 13.277}, "sites": [["In", "4c", 0.1526, 0.25, 0.0438], ["Sb", "4c", 0.0268, 0.25, 0.6505], ["S", "4c", 0.001, 0.25, 0.8833], ["S", "4c", 0.1587, 0.25, 0.484], ["S", "4c", 0.3094, 0.25, 0.2082]], "relaxed_in": "r²SCAN+rVV10", "starting_structure": "a calculated one from the Materials Project"}, "ground_state": {"method": "r²SCAN+rVV10", "program": "our DFT code", "energy_above_hull_meV_per_atom": 0, "magnetic_order": "none"}, "notes_on_the_results": {"notes": ["VASP then relaxed the perfect cell and four of the defect's structures in HSE06, on the same lattice but without dispersion forces. The perfect cell's atoms moved by up to 0.05 Å, which gained 0.19 eV, and the defect's structures were given the same moves beforehand. The valence-band top is the perfect cell's highest level, moved by r²SCAN's step from its k-point to the true top. The gap of 2.15 eV is HSE06's by our DFT code on r²SCAN's structure, plus the 0.01 eV by which relaxing widened it at the cell's k-point. These values leave out spin–orbit coupling, which narrows the ground state's gap by 0.03 eV.", "With r²SCAN+rVV10, VASP also relaxed the states that are stable or nearly so in a larger supercell, of 120 atoms whose images lie 14.8 Å apart, and corrected them likewise. That changed their energies by −0.02 eV at +1, +0.01 eV at 0 and −0.06 eV at −1. HSE06 wasn't run in that cell, and its energies at those charges are given the same changes.", "As the Fermi level rises through the gap, the defect's charge goes from +1 to −1. (+1/−1) lies 1.86 eV above the valence-band top and 0.28 eV below the conduction-band bottom. It takes more than one electron at once, but there the charge 0 lies 0.06 eV higher, so near that a negative U isn't shown.", "Counting from the valence-band top, the study from r²SCAN+rVV10's energies, in HSE06's gap of 2.14 eV on r²SCAN's structure, has (+1/−1) at 1.84 eV.", "At a charge of +1, it has 6 S at 2.49 to 2.67 Å, where In had 6 S at 2.54 to 2.73 Å. At a charge of −1, it has 6 S at 2.67 to 2.93 Å, where In had 6 S at 2.54 to 2.73 Å.", "The defect's own relaxation in HSE06 gained 0.00 eV at +1, 0.01 eV at 0 and 0.02 eV at −1.", "The following capture's numbers are only for information, and aren't settled, since one of its two states isn't counted as stable. At a charge of −1 the defect can capture a hole from the valence-band top, which frees 1.81 eV. The atoms then move, by 2.9 amu^½ Å in mass-weighted distance, and give 0.49 eV to phonons, so the emission peaks at 1.32 eV. Of that relaxation, 0.13 eV is the correction for the cell's size, mostly for the ions' polarisation beyond it. The motion and its forces are only those within the cell. By the forces that set off that motion, the phonons' mean energy is 28 meV, and so the Huang–Rhys factor is 17. That makes the band 0.28 eV wide at half its height in the cold, and 0.39 eV at 300 K. The two states' parabolas cross 0.90 eV up, which is the classical barrier to capture without light. Any error in HSE06's gap passes into these energies. This capture is at the level (0/−1), 1.81 eV above the valence-band top and 0.34 eV below the conduction-band bottom. That isn't among the levels above, since the state at a charge of 0 misses being stable by 0.06 eV where it comes nearest. In that state, with one unpaired electron and 39% of the atoms' spin on one Sn, it has 6 S at 2.57 to 2.82 Å, where In had 6 S at 2.54 to 2.73 Å.", "The remaining notes are on the crystal's structure and ground state.", "Learned potentials relaxed some other structures of this formula and put them higher, and DFT didn't calculate them, so one may still be lower."]}, "run_times": {"this_property": ["Our DFT code, r²SCAN single point, 2 runs (20 atoms): 11 s (20 k-points) and 27 s (84 k-points) on 4 vCPUs (AMD EPYC).", "Our DFT code, r²SCAN single point with band energies, 2 runs (20 atoms, 20 k-points): 8 s (bands at 24 k-points) and 14 s (bands at 67 k-points) on 16 vCPUs (AMD EPYC).", "Our DFT code, r²SCAN single point with band energies (20 atoms, 48 k-points, bands at 4 k-points): 20 s on 4 vCPUs (AMD EPYC).", "Our DFT code, HSE06 single point with band energies (20 atoms, 24 k-points, bands at 7 k-points): 4.7 min on 16 vCPUs (AMD EPYC).", "Our DFT code, r²SCAN DFPT Γ-point phonons, permittivity and Born charges with their ground state (20 atoms, 36 k-points, further k-points of its own for the field's response): 95 s on 16 vCPUs (AMD EPYC).", "pydefect, finite-size charge corrections, 27 runs: 2 to 4 s each on 4 vCPUs, summing to 74 s.", "Its runs, timed or not, include those on the perfect crystal, and the semilocal search for the defect's structures."]}}